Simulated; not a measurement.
{"formula": "HgTcO4F", "space_group": "C2/m", "property": "orbital make-up of the electronic states", "method": {"name": "r²SCAN+rVV10, with Löwdin's projections of the states", "program": "our DFT code", "known_error": "In our tests on 61 crystals, our DFT code and VASP agreed within 0.05 eV on a centre and 1 point on a share nine times in ten, but another choice of orbitals often changes a share by 10 to 60% of itself, and typically moves a centre by 0.1 eV, or by 0.3 for an early metal's d and 0.7 for a metal's p."}, "notes": ["Our DFT code projects the states on free atoms' orbitals, made orthogonal by Löwdin's method, and our own script averages over energy, so counts and shares are approximate.", "A shell's centre is the mean energy of the middle 80% of its filled states, over all its element's atoms, and its marks are the means around their 10% and 90% points. Its count includes its share of the bonds, so a formally empty shell has one too.", "What a shell has below the lowest energy that is counted, as in the 2s bands of N, O and F, is left out, so its count can be short.", "Energies are from the valence-band top, and states are counted down to −12 eV, or −17 for Hg 5d. A shell may have gaps between its marks, so its centre is a mean and needn't be a level. Weight in a distant band can pull a mark far out, and the centre too.", "The shares of the highest filled and the lowest empty state are means over any states that are degenerate with them. Those within 0.3 eV can differ, since a flatter band nearby can outweigh that state.", "The rest of the states lies in shells that aren't named, such as most elements' outer s, or in no orbital, as between the atoms. Most metals' empty p shells aren't projected on, so their neighbours' counts and shares take in part of that weight.", "These states are calculated without spin–orbit coupling, which would split Hg 5d.", "The remaining notes are on the crystal's structure and ground state.", "The gap in r²SCAN+rVV10 is typically 20 to 30% too narrow, by our tests."], "structure": {"cell": {"a": 9.166, "b": 7.566, "c": 7.635, "beta": 112.16}, "sites": [["Hg", "4i", 0.2014, 0, 0.1358], ["Tc", "4i", 0.3642, 0, 0.7308], ["O", "4i", 0.3345, 0, 0.4982], ["O", "4i", 0.4319, 0, 0.1353], ["O", "8j", 0.2217, 0.3167, 0.2201], ["F", "4i", 0.0131, 0, 0.8264]], "relaxed_in": "r²SCAN+rVV10", "starting_structure": "a calculated one from the Alexandria database"}, "values": {"filled_shells": {"Hg 5d": {"electrons_per_atom": 9.8, "centre_eV": -4.2, "lower_mark_eV": -5.7, "upper_mark_eV": -1.4}, "Tc 4d": {"electrons_per_atom": 4.2, "centre_eV": -4.8, "lower_mark_eV": -5.9, "upper_mark_eV": -3.4}, "O 2p": {"electrons_per_atom": 4.7, "centre_eV": -2.55, "lower_mark_eV": -5.5, "upper_mark_eV": -0.8}, "F 2p": {"electrons_per_atom": 5.7, "centre_eV": -1.94, "lower_mark_eV": -4.6, "upper_mark_eV": -0.5}}, "shares_within_0.3_eV_of_the_valence_band_top_percent": {"F 2p": 36, "O 2p": 29, "Hg 5d": 27, "Tc 4d": 2, "the rest": 7}, "shares_within_0.3_eV_of_the_conduction_band_bottom_percent": {"Tc 4d": 40, "O 2p": 33, "F 2p": 4, "Hg 5d": 1, "the rest": 21}, "shares_of_the_highest_filled_state_percent": {"F 2p": 39, "O 2p": 28, "Hg 5d": 26, "Tc 4d": 1, "the rest": 5}, "shares_of_the_lowest_empty_state_percent": {"Tc 4d": 39, "O 2p": 31, "F 2p": 5, "Hg 5d": 1, "the rest": 24}}, "ground_state": {"method": "r²SCAN+rVV10", "program": "our DFT code", "energy_above_hull_meV_per_atom": 48, "magnetic_order": "none"}, "run_times": {"this_property": ["Our DFT code, r²SCAN+rVV10 single point with density of states (14 atoms, 100 k-points, 800-point k-mesh for the density of states): 33 s on 16 vCPUs (Intel Xeon)."]}}